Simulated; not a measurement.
{"formula": "CuI", "space_group": "P3m1", "property": "Bader charges", "method": {"name": "r²SCAN+rVV10, with Bader's analysis of the density", "program": "our DFT code", "known_error": "In our tests on over 100 crystals, our DFT code's and VASP's mean charges of an element differed by 0.01 e in the median, and by about 0.3 e at most, in perchlorates, where our DFT code's match a calculation with all the electrons."}, "notes": ["A Bader charge is not an oxidation state: in a salt it's usually smaller, and in an alloy it also counts how the atoms share the space.", "Our own script averages the atoms' charges, and gives any maximum of the density on a bond between two like atoms of a non-metal or metalloid to those atoms.", "The values leave out spin–orbit coupling.", "The remaining notes are on the crystal's structure and ground state.", "r²SCAN binds monovalent Cu in halides too weakly against divalent Cu and the metal, by 0.3 to 0.5 eV for each Cu atom in our tests against measurement. So it makes the real CuCl, CuBr and CuI unstable, and halides with less Cu too stable.", "r²SCAN+rVV10 puts Cu's and Ag's filled d levels too high, so such a compound's gap is typically 1 to 2 eV too narrow, and can close.", "With spin–orbit coupling a gap in r²SCAN+rVV10 is usually too narrow, so it needn't be nearer the real one than the gap without."], "values": {"mean_charges_e": {"Cu": 0.35, "I": -0.35}, "mean_basin_volumes_Å3": {"Cu": 14.4, "I": 37.9}}, "structure": {"cell": {"a": 4.098, "c": 21.589}, "sites": [["Cu", "1a", 0, 0, 0], ["Cu", "1a", 0, 0, 0.3338], ["Cu", "1a", 0, 0, 0.6669], ["Cu", "1b", "1/3", "2/3", 0.2718], ["Cu", "1b", "1/3", "2/3", 0.9379], ["Cu", "1c", "2/3", "1/3", 0.6048], ["I", "1a", 0, 0, 0.2146], ["I", "1a", 0, 0, 0.5477], ["I", "1a", 0, 0, 0.8808], ["I", "1b", "1/3", "2/3", 0.0573], ["I", "1b", "1/3", "2/3", 0.3911], ["I", "1c", "2/3", "1/3", 0.7242]], "relaxed_in": "r²SCAN+rVV10", "starting_structure": "a calculated one from the Materials Project"}, "ground_state": {"method": "r²SCAN+rVV10", "program": "our DFT code", "energy_above_hull_meV_per_atom": 13, "magnetic_order": "none"}, "run_times": {"this_property": ["Our DFT code, r²SCAN+rVV10 single point with Bader charges (12 atoms, 162 k-points): 69 s on 4 vCPUs (AMD EPYC)."]}}